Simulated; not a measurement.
{"formula": "Sr5Zn4Al", "space_group": "P4/mmm", "property": "optical response and colour of a metal", "method": {"name": "r²SCAN", "program": "dft", "known_error": "In our tests on 21 metals, its reflectance near 633 nm missed the measured one by 4 percentage points in the median, but by 19 to 28 in copper, TiN and AuAl₂, and in an earlier test by 38 in VN."}, "notes": ["The spectrum is that of independent particles, without local fields or spin–orbit coupling. The free electrons' damping isn't calculated, but taken as 0.1 eV. The transitions between bands are smeared by 0.1 eV, and their lifetimes, which would smooth peaks and dips, are left out.", "A reflectance is a flat surface's at normal incidence, and the colour is that of its mirror reflection in daylight. They and ε are means over polarisations. The film is free-standing and has that mean ε, and the sunlight is AM1.5G. The sphere is far smaller than the wavelength, and a value for a range is a mean over photon energy. The dip is the lowest clear local minimum from 390 to 750 nm, and its place is only rough.", "The lowest plasmon is taken as the first energy at which ε₁ rises through zero with an ε₂ under 2, or under 5 if that zero is sharp. The strongest peak of energy loss can lie far higher. Over 8 eV ε₁ often grazes zero, so the plasmon can be many eV wide, and another zero could have counted. Its energy hasn't been tested against measurement."], "structure": {"cell": {"a": 3.889, "c": 19.6}, "sites": [["Sr", "1a", 0, 0, 0], ["Sr", "2g", 0, 0, 0.1988], ["Sr", "2g", 0, 0, 0.3966], ["Zn", "2h", 0.5, 0.5, 0.0982], ["Zn", "2h", 0.5, 0.5, 0.2987], ["Al", "1d", 0.5, 0.5, 0.5]], "relaxed_in": "r²SCAN", "starting_structure": "a calculated one from the Alexandria database"}, "values": {"unscreened_plasma_energy_of_free_electrons_eV": 4.57, "least_unscreened_plasma_energy_over_polarisations_eV": 4.2, "polarisation_of_plasmon_and_onset": "across c", "lowest_plasmon_eV": 9.5, "interband_onset_eV": null, "reflectance_percent": {"450 nm": 62, "550 nm": 62, "633 nm": 60, "650 nm": 59}, "permittivity_at_633_nm": {"ε1": -6.9, "ε2": 13}, "dip_in_reflectance": {"wavelength_nm": 700, "reflectance_percent": 58}, "interband_ε2": {"0.5 eV": 63, "0.75 eV": 41, "1 eV": 18, "1.25 eV": 11, "1.5 eV": 11, "2 eV": 13, "3 eV": 4.1, "5 eV": 4.8}, "plasmonic_quality_−ε1/ε2_at_633_nm": 0.52, "colour_CIELAB": {"L*": 83, "a*": -2, "b*": 0, "C*": 2}, "sunlight_absorbed_by_an_opaque_piece_percent": 33, "daylight_through_a_10_nm_film_percent": 36, "width_of_hyperbolic_range_eV": 0.0, "absorption_of_a_small_sphere_in_water_um2_per_um3": {"400 to 700 nm": 34, "700 to 1350 nm": 7.6}, "mean_interband_ε2_from_800_to_2500_nm": 27}, "ground_state": {"method": "r²SCAN", "program": "dft", "energy_above_hull_meV_per_atom": 61, "magnetic_order": "none"}, "notes_on_the_results": {"notes": ["The free electrons' plasma energy is 4.57 eV (4.7 across c and 4.2 along c). The plasmon is given for light polarised across c, where the crystal conducts best. With the transitions between bands, the lowest plasmon lies at 9.50 eV, where that polarisation's ε₁ rises through zero and ε₂, with the free electrons' part, is 0.50.", "Up to 8 eV, the mean ε₂ of the transitions between bands has local peaks of 13 at 1.9 eV, 5.1 at 4.9 eV and 1.7 at 7.4 eV. For light polarised across c, the ε₂ of the transitions between bands is already over 1 at 0.3 eV, the lowest energy that is looked at, so no onset is given. A clear window, in which it stays under 1 just above the plasmon, is looked for only where the plasmon lies under 5 eV.", "Between 0.5 and 5 eV, a small sphere of it in water absorbs with its most prominent peak at 3.28 eV, where its cross-section for each volume is 93 μm² per μm³ and ε is −2.9 + 3.5i. The sphere's plasmon needs ε₁ near −3.5 and a small ε₂."]}, "run_times": {"this_property": ["r²SCAN single point with independent-particle optics (10 atoms, 256 k-points, 128-point k-mesh for the optics, 163 bands, k·p interpolation between the k-points): 99 s on 4 vCPUs (AMD EPYC)."]}}